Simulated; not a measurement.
{"formula": "Rb2NaU2O7", "space_group": "Cmcm", "property": "Bader charges", "method": {"name": "r²SCAN+U (U = 1 eV on uranium), with Bader's analysis of the density", "program": "our DFT code", "known_error": "In our tests on over 100 crystals, our DFT code's and VASP's mean charges of an element differed by 0.01 e in the median, and by about 0.3 e at most, in perchlorates, where our DFT code's match a calculation with all the electrons."}, "notes": ["Sites are numbered by element in the order of the structure's list, and are given only where an element's atoms differ by 0.05 e or more.", "A Bader charge is not an oxidation state: in a salt it's usually smaller, and in an alloy it also counts how the atoms share the space.", "Our own script averages the atoms' charges, and gives any maximum of the density on a bond between two like atoms of a non-metal or metalloid to those atoms.", "The values leave out spin–orbit coupling.", "The remaining notes are on the crystal's structure and ground state.", "The ground state's moments on uranium are the spins alone, without the orbital moments that spin–orbit coupling brings. The real moments on uranium, and their order, may be quite different, or they may vanish.", "In our tests on UO₂, CeO₂ and CeF₃, the gap in r²SCAN+U was about 1 to 3 eV too narrow (against the measured gaps in Chen and Kaltsoyannis, J. Phys. Chem. C 126, 11426, 2022; Lukens et al., Chemical Science, 2023; and Itoh et al., Journal of Luminescence, 2009).", "With spin–orbit coupling a gap in r²SCAN+U is usually too narrow, so it needn't be nearer the real one than the gap without.", "r²SCAN+U can choose the wrong magnetic order, or give one to a crystal that really has none.", "With a U, an order of the f orbitals can distort a crystal far more than it really does."], "values": {"mean_charges_e": {"Rb": 0.85, "Na": 0.91, "U": 2.91, "O": -1.21}, "charges_of_unlike_sites_e": {"U1": 2.82, "U2": 3.01, "O1": -1.22, "O2": -1.18, "O3": -1.15, "O4": -1.23}, "mean_basin_volumes_Å3": {"Rb": 26.1, "Na": 10.3, "U": 14.8, "O": 16.7}}, "structure": {"cell": {"a": 6.106, "b": 22.563, "c": 6.095}, "sites": [["Rb", "4c", 0, 0.0585, 0.25], ["Rb", "4c", 0, 0.4411, 0.25], ["Na", "4c", 0, 0.2406, 0.25], ["U", "4c", 0, 0.6555, 0.25], ["U", "4c", 0, 0.8427, 0.25], ["O", "4c", 0, 0.5677, 0.25], ["O", "4c", 0, 0.7515, 0.25], ["O", "4c", 0, 0.9294, 0.25], ["O", "16h", 0.2428, 0.16, 0.5011]], "relaxed_in": "r²SCAN+U (U = 1 eV on uranium)", "starting_structure": "a calculated one from the Alexandria database"}, "ground_state": {"method": "r²SCAN+U", "program": "our DFT code", "energy_above_hull_meV_per_atom": 66, "magnetic_order": "ferromagnetic"}, "notes_on_the_results": {"notes": ["The remaining notes are on the crystal's structure and ground state.", "The crystal's relaxation began in space group I4/mmm with 12 atoms in the primitive cell, and didn't keep that symmetry."]}, "run_times": {"this_property": ["Our DFT code, r²SCAN+U single point with Bader charges (24 atoms, 100 k-points, spin-polarised): 74 s on 16 vCPUs (Intel Xeon)."]}}